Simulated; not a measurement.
{"formula": "Zn", "space_group": "P6_3/mmc", "property": "optical response and colour of a metal", "method": {"name": "r²SCAN", "program": "dft", "known_error": "In our tests on 21 metals, its reflectance near 633 nm missed the measured one by 4 percentage points in the median, but by 19 to 28 in copper, TiN and AuAl₂, and in an earlier test by 38 in VN."}, "notes": ["The spectrum is that of independent particles, without local fields or spin–orbit coupling. The free electrons' damping isn't calculated, but taken as 0.1 eV. The transitions between bands are smeared by 0.1 eV, and their lifetimes, which would smooth peaks and dips, are left out.", "A reflectance is a flat surface's at normal incidence, and the colour is that of its mirror reflection in daylight. They and ε are means over polarisations. The film is free-standing and has that mean ε, and the sunlight is AM1.5G. The sphere is far smaller than the wavelength, and a value for a range is a mean over photon energy.", "The lowest plasmon is taken as the first energy at which ε₁ rises through zero with an ε₂ under 2, or under 5 if that zero is sharp. The strongest peak of energy loss can lie far higher. Over 8 eV ε₁ often grazes zero, so the plasmon can be many eV wide, and another zero could have counted. Its energy hasn't been tested against measurement.", "The remaining notes are on the crystal's structure and ground state.", "A crystal with this formula and space group has been made, but this one began from another, predicted structure, and needn't have the same arrangement of atoms."], "structure": {"cell": {"a": 2.587, "c": 10.124}, "sites": [["Zn", "2a", 0, 0, 0], ["Zn", "2c", "1/3", "2/3", 0.25]], "relaxed_in": "r²SCAN", "starting_structure": "a calculated one from the Alexandria database"}, "values": {"unscreened_plasma_energy_of_free_electrons_eV": 8.87, "least_unscreened_plasma_energy_over_polarisations_eV": 8.2, "polarisation_of_plasmon_and_onset": "along c", "lowest_plasmon_eV": 12.14, "interband_onset_eV": null, "reflectance_percent": {"450 nm": 84, "550 nm": 81, "633 nm": 75, "650 nm": 74}, "permittivity_at_633_nm": {"ε1": -20, "ε2": 62}, "interband_ε2": {"0.5 eV": 41, "0.75 eV": 11, "1 eV": 3.4, "1.25 eV": 2.3, "1.5 eV": 26, "2 eV": 59, "3 eV": 11, "5 eV": 1.8}, "plasmonic_quality_−ε1/ε2_at_633_nm": 0.32, "colour_CIELAB": {"L*": 92, "a*": -2, "b*": -3, "C*": 4}, "sunlight_absorbed_by_an_opaque_piece_percent": 22, "daylight_through_a_10_nm_film_percent": 6, "width_of_hyperbolic_range_eV": 0.0, "absorption_of_a_small_sphere_in_water_um2_per_um3": {"400 to 700 nm": 5.2, "700 to 1350 nm": 3.7}, "mean_interband_ε2_from_800_to_2500_nm": 12}, "ground_state": {"method": "r²SCAN", "program": "dft", "energy_above_hull_meV_per_atom": 9, "magnetic_order": "none"}, "notes_on_the_results": {"notes": ["The free electrons' plasma energy is 8.87 eV (8.2 across c and 10.1 along c). The plasmon is given for light polarised along c, where the crystal conducts best. That polarisation's ε₁ first rises through zero at 1.40 eV, but with an ε₂ of 10 that is too damped to count as a plasmon. The lowest zero that is sharp, or has little loss, is the plasmon at 12.14 eV.", "Up to 8 eV, the mean ε₂ of the transitions between bands has a local peak of 64 at 1.8 eV. For light polarised along c, the ε₂ of the transitions between bands is already over 1 at 0.3 eV, the lowest energy that is looked at, so no onset is given. But it falls under 1 higher up. Counting only energies below 5 eV, it stays there longest from 0.69 eV, and that stretch ends at 1.29 eV. A clear window, in which it stays under 1 just above the plasmon, is looked for only where the plasmon lies under 5 eV.", "At 633 nm, depending on the polarisation, it reflects 74% across c and 78% along c, a contrast of 4 points.", "Between 0.5 and 5 eV, a small sphere of it in water absorbs with its most prominent peak at 1.29 eV, where its cross-section for each volume is 14 μm² per μm³ and ε is −3.7 + 7.2i for the polarisation that absorbs most. By 5 eV that cross-section has risen further, to 56. The sphere's plasmon needs ε₁ near −3.5 and a small ε₂.", "From 1.70 eV to 1.82 eV, ε₁ is negative for one polarisation and positive for another, and that is the widest of several such stretches. But to count as hyperbolic it has to be larger in size than ε₂ in both, and no such range is 0.05 eV wide. Within that stretch it comes nearest at 1.75 eV, where ε is 9.6 + 65i across c and −11 + 68i along c.", "The remaining notes are on the crystal's structure and ground state.", "The crystal lies 9 meV per atom above another structure of this formula, a measured one (COD 9008522) in space group P6_3/mmc too but with its atoms arranged differently."]}, "run_times": {"this_property": ["r²SCAN single point with independent-particle optics (4 atoms, 1,445 k-points, 44 bands, k·p interpolation between the k-points): 36 s on 4 vCPUs (Intel Xeon)."]}}